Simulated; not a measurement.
{"formula": "BaGeF6", "space_group": "Fm-3m", "property": "relaxed structure and formation energy", "method": {"name": "r²SCAN", "program": "dft", "known_error": "On oxides and halides in our tests, it missed measured formation enthalpies by 0.07 eV per atom and volumes by 1% on average. Its competing phases and elements may have used any of our builds. Put on one zero, their energies agreed within 0.13 meV per atom in nine of ten, but about one magnetic run in fifty ended in another state."}, "notes": ["A learned potential took the relaxation's first steps, and DFT finished it. No distortion of lower symmetry was looked for, except any that an order of spins or orbitals brings, so the crystal may be unstable against one.", "The hull is built from a list of measured and predicted phases of these elements, in the same method. Most of those were relaxed by a learned potential and then loosely by DFT, which in a few left the potential's cell as it was.", "The formation energy is relative to bcc Ba, diamond Ge and F₂ molecules.", "The gap of a halide in r²SCAN is typically 25 to 35% too narrow, by our tests."], "values": {"formation_energy_eV_per_atom": -3.29, "energy_above_hull_meV_per_atom": 81, "cohesive_energy_eV_per_atom": 4.69, "band_gap_eV": 7.33, "gap_is_direct": true, "least_direct_gap_eV": 7.33, "density_g_per_cm3": 3.18, "volume_Å3_per_atom": 21.12, "magnetic_order": "none", "dimensions_of_bonding": 3, "is_polar": false, "nearest_neighbours_Å": {"Ge–F": 1.8, "Ba–F": 2.59}, "neighbours": {"Ba": "6 F at 2.59 Å [BaF₆ octahedron]", "Ge": "6 F at 1.80 Å [GeF₆ octahedron]", "F": "1 Ge at 1.80 Å and 1 Ba at 2.59 Å"}, "lowest_mixture_of_other_formulas": [{"formula": "Ba2GeF8", "space_group": "C2/m", "share_of_atoms": 0.688, "formation_energy_eV_per_atom": -3.573, "structure_is_from": "Alexandria"}, {"formula": "GeF4", "space_group": "Cmce", "share_of_atoms": 0.312, "formation_energy_eV_per_atom": -2.532, "structure_is_from": "our own calculations"}], "energy_above_that_mixture_meV_per_atom": -43}, "measured": ["Measured on BaGeF6 (R-3m): density 4.56 g/cm³.", "Measured on BaGeF6 (R-3m): volume 13.63 Å³/atom (diffraction)."], "structure": {"cell": {"a": 8.776}, "sites": [["Ba", "4a", 0, 0, 0], ["Ge", "4b", 0.5, 0.5, 0.5], ["F", "24e", 0.2948, 0, 0]], "relaxed_in": "r²SCAN", "before_relaxation": {"source": "a calculated one from the Alexandria database", "space_group": "Fm-3m", "cell": {"a": 8.871}, "sites": [["Ba", "4a", 0, 0, 0], ["Ge", "4b", 0.5, 0.5, 0.5], ["F", "24e", 0.2937, 0, 0]]}}, "notes_on_the_results": {"notes": ["Through its 6 F, Ba shares corners with 6 Ge. Through its 6 F, Ge shares corners with 6 Ba.", "The crystal lies 81 meV per atom above another structure of this formula, a measured one (COD 1010206) in space group R-3m. That structure has a formation energy of −3.370 eV per atom and 13.8 Å³ per atom, and is listed with 8 atoms in its primitive cell. On its own mesh of k-points, that structure's gap is 7.0 eV in r²SCAN.", "The GeF₄ in the mixture lies 4 meV per atom below a measured form, which is in space group I-43m (COD 1530188).", "No moments survive from a start with parallel spins.", "The band gap is direct, at Γ."]}, "run_times": {"relaxation_and_ground_state": ["The learned potential PET-MAD, first guess at the structure, which DFT may not use (8 atoms): 14 s on 4 vCPUs (AMD EPYC).", "r²SCAN single point, 2 runs (8 atoms): 6 s (4×4×4 k-mesh, spin-polarised) and 6 s (6×6×6 k-mesh) on 4 vCPUs (AMD EPYC).", "r²SCAN relaxation (8 atoms, 4×4×4 k-mesh, 4 steps): 11 s on 4 vCPUs (AMD EPYC).", "r²SCAN single point with band energies, 2 runs (8 atoms, 4×4×4 k-mesh): 7 s (bands at 32 k-points) and 7 s (bands at 2 k-points) on 4 vCPUs (AMD EPYC).", "Together these used 3.4 vCPU-minutes."]}}